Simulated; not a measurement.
{"material": "amorphous SiO₂/largely crystalline HfO₂ with an oxide layer of 75% Ti and 25% V", "family": "dipole layers between amorphous silica and largely crystalline hafnia", "design": {"dopant": "V", "codopant": "Ti", "share": 75}, "added_cations_1e14_per_cm2": {"Ti": 5.44, "V": 1.81}, "method": "Learned potentials made this structure. NEP89 quenched the two films, and PET-MAD relaxed them, and then, with every mass set to 25 u, melted the middle of the stack at 5000 K, held it at 3200 K for 4.5 ps, cooled it to 1400 K in 9 ps and then to 100 K, and relaxed it. r²SCAN at 500 eV (PAW, Γ point, dipole correction) then relaxed it for up to 12 steps, towards 0.12 eV/Å. Atoms tagged 0 stayed where the potentials put them, and those tagged 2 moved as one body. The undoped stacks' and crystalline oxides' values were calculated beforehand in the DFT code, with the same PAW files. A threshold shift is the vacuum step of a blank, which is the same stack with a layer of HfO₂, less this stack's.", "check_against_measurements": "This method missed its check: for six elements, differences between mean shifts were 0.32 V off, where 0.25 was allowed and predicting no change gives 0.44. That supports a large change's direction, and not its size. The other quantities are unchecked. Measured with Ti alone, in other stacks: about +0.25 V for 1 nm of its oxide (Maeng et al., Applied Physics Letters 96, 082905, 2010). No measured shift was compared for V.", "limits": "There is no silicon channel, gate metal or fixed charge, and the layer was put at the interface by hand. The potentials have no explicit long-range electrostatics. PET-MAD's energies favour large dipoles more than r²SCAN's do, so it probably exaggerates differences between layers. The slab's free faces can set its gap. The melt's height is fixed by an assumed volume for each oxide, which the added thickness mostly repeats.", "note": "This is one small glass. Its step scatters from glass to glass by 0.6 to 1.2 V, depending on the layer, so only the mean of many is a prediction. A state's shares are as the DFT code divides it among the atoms, and another division would give other shares.", "zero_of_the_shifts": "The blank only adds HfO₂ to HfO₂, which should shift nothing, yet its vacuum step lies 0.26 ± 0.05 V from that of the stack with no layer, for an unknown cause. So the zero of these shifts is unsure by about that much, and those from the blank were mostly more negative than the measured ones. This layer's mean shift is negative from the blank and positive from the stack with no layer, so the calculation doesn't show which way it moves a threshold.", "threshold_shift_of_all_cells_V": {"mean": -0.18, "standard_error": 0.066, "cells": 126, "mean_from_the_stack_with_no_layer": 0.095}, "r2SCAN": {"vacuum_step_hafnia_less_silica_eV": 1.045, "slab_gap_eV": 2.06, "highest_filled_state_shares": {"O": 0.95, "Si": 0.0, "Hf": 0.05, "Ti": 0.0, "V": 0.0}, "lowest_empty_state_shares": {"O": 0.24, "Si": 0.0, "Hf": 0.01, "Ti": 0.11, "V": 0.64}, "threshold_shift_V": -2.689, "largest_force_left_eV_per_angstrom": 0.077, "dopants": {"Ti": {"effective_coordination_number": 4.35, "oxygen_bond_angstrom": 1.854, "share_of_its_oxygens_on_Si": 0.19, "share_of_its_oxygens_on_Hf": 0.62}, "V": {"effective_coordination_number": 4.08, "oxygen_bond_angstrom": 1.738, "share_of_its_oxygens_on_Si": 0.11, "share_of_its_oxygens_on_Hf": 0.56}}, "Si_O_Si_bridges": 43, "oxygens_on_one_Si": 9, "O_O_bonds": 0}, "structure_from_the_learned_potentials": {"cell_angstrom": [10.5, 10.5, 29.0], "elements": "O Si Si O O Si Si O O Si O O Si O O O O O Si O O O O O O O O O Si O O Si O O O Si Si O O O Si O O O Si O O Si O O Si Si Si O Si O O O O Si O O Si Si Si O Si Si O O O O O O Hf O Hf Hf O O O O Hf Hf O Hf O O O O O O Hf Hf O O Hf Hf O O Hf O O Hf Hf O O O O Hf Hf O O Hf O O Hf O O O O O Hf O O Hf O Hf O Hf O O O O Hf O O O Hf O O O O Hf Ti O O V O O O O O O O O Ti O O Ti O Ti O O Ti V Ti O O", "tags": "0111010000010110100011110101010100000000111101111010001110010101110110011122112221212211122212112211221222211112112111221212121112222212112211211111111111111111111111111", "positions_angstrom": [[0.079, 10.281, 7.556], [10.217, 1.06, 12.808], [7.024, 5.602, 10.63], [0.642, 3.446, 9.673], [1.404, 2.57, 7.352], [6.958, 3.244, 9.016], [5.028, 10.358, 6.92], [2.867, 2.865, 5.242], [10.083, 4.404, 7.575], [9.795, 4.608, 5.964], [2.537, 8.238, 8.324], [8.504, 3.004, 9.466], [1.362, 2.436, 5.73], [9.098, 8.72, 11.588], [6.751, 1.12, 12.184], [9.0, 10.304, 5.396], [7.959, 6.852, 10.146], [5.268, 10.115, 8.499], [1.043, 3.939, 8.152], [8.203, 4.44, 5.613], [8.829, 9.106, 9.043], [5.692, 6.211, 11.315], [3.106, 2.243, 14.498], [0.629, 10.425, 12.056], [4.459, 1.349, 6.616], [0.574, 1.821, 13.896], [0.972, 0.906, 5.34], [4.384, 8.152, 10.1], [0.024, 10.211, 5.918], [2.087, 6.092, 14.255], [4.045, 9.175, 6.387], [5.503, 1.553, 11.303], [6.815, 3.069, 7.396], [0.403, 8.743, 5.397], [2.076, 5.134, 7.757], [9.358, 0.05, 8.608], [3.682, 5.298, 7.979], [0.218, 3.483, 5.203], [10.279, 6.094, 5.514], [7.656, 1.917, 5.277], [4.251, 6.667, 10.756], [0.817, 7.716, 12.517], [7.784, 4.575, 11.589], [4.492, 2.411, 12.22], [0.621, 7.326, 6.137], [3.814, 5.604, 9.576], [4.583, 4.399, 13.795], [5.218, 9.522, 10.007], [6.712, 9.185, 10.521], [2.228, 7.192, 5.926], [0.187, 8.924, 11.701], [4.264, 2.882, 6.088], [7.805, 0.562, 6.142], [8.265, 0.832, 7.687], [9.858, 2.527, 10.167], [5.971, 2.306, 9.898], [6.612, 4.807, 9.271], [6.435, 10.212, 6.138], [4.238, 3.925, 7.345], [2.251, 7.288, 13.192], [4.31, 6.599, 7.225], [0.779, 8.747, 10.148], [3.308, 7.849, 6.935], [4.472, 2.788, 13.808], [1.01, 8.396, 8.672], [10.031, 0.962, 9.711], [7.058, 3.302, 5.825], [8.101, 8.431, 10.364], [3.189, 6.79, 11.954], [5.545, 3.432, 5.208], [0.199, 7.421, 7.722], [9.75, 2.338, 11.786], [9.61, 7.404, 20.197], [9.624, 0.31, 20.158], [4.18, 3.871, 22.271], [0.298, 3.874, 23.745], [5.726, 9.288, 19.626], [8.362, 7.475, 18.479], [5.595, 5.626, 21.788], [3.065, 5.621, 21.983], [2.74, 0.37, 23.793], [4.498, 3.88, 20.098], [6.843, 2.12, 23.371], [0.503, 5.854, 19.691], [8.317, 5.621, 21.983], [6.844, 9.119, 23.371], [7.354, 5.614, 18.397], [4.606, 0.457, 20.145], [4.218, 9.903, 15.835], [7.989, 7.369, 23.795], [5.548, 3.874, 23.743], [5.592, 2.124, 21.786], [3.526, 3.896, 18.215], [1.594, 9.118, 23.373], [6.26, 4.708, 15.936], [2.171, 2.582, 18.622], [1.594, 5.62, 23.374], [4.181, 7.371, 22.272], [6.905, 7.543, 19.886], [7.642, 0.897, 16.239], [1.594, 2.12, 23.371], [0.298, 0.374, 23.744], [9.847, 6.03, 15.635], [9.431, 3.871, 22.271], [9.43, 7.372, 22.271], [0.298, 7.375, 23.747], [0.343, 2.125, 21.788], [9.71, 5.791, 18.243], [7.04, 0.384, 19.588], [5.866, 5.689, 19.749], [3.244, 7.269, 18.473], [3.066, 9.12, 21.983], [1.582, 10.467, 19.529], [6.822, 2.766, 16.412], [7.99, 0.37, 23.794], [1.542, 7.697, 19.551], [7.237, 0.693, 14.1], [7.089, 3.941, 20.09], [2.739, 7.368, 23.796], [3.066, 2.122, 21.982], [4.641, 5.785, 18.159], [8.316, 9.121, 21.983], [5.885, 8.603, 16.188], [2.74, 3.87, 23.797], [0.933, 3.563, 15.906], [9.43, 0.372, 22.27], [7.161, 9.126, 17.823], [5.973, 2.15, 19.693], [10.142, 1.515, 17.872], [4.179, 0.372, 22.27], [5.548, 0.375, 23.744], [0.345, 5.625, 21.789], [8.316, 2.122, 21.981], [5.547, 7.374, 23.747], [8.507, 0.364, 18.113], [0.344, 9.124, 21.787], [7.573, 7.146, 16.364], [4.682, 8.673, 18.02], [6.845, 5.62, 23.373], [5.595, 9.124, 21.788], [4.348, 7.368, 20.205], [2.181, 5.404, 18.729], [7.99, 3.87, 23.796], [0.636, 1.771, 19.512], [8.608, 4.03, 13.153], [1.624, 0.135, 15.872], [9.943, 3.858, 19.967], [8.127, 5.622, 15.774], [2.348, 8.107, 16.767], [7.698, 2.403, 18.34], [8.465, 4.052, 16.689], [5.233, 2.647, 17.804], [10.331, 4.543, 13.43], [9.043, 0.246, 13.475], [9.711, 9.1, 18.221], [4.806, 7.12, 15.455], [0.695, 5.049, 14.915], [7.876, 5.503, 14.106], [3.412, 4.415, 16.289], [1.574, 1.95, 15.343], [6.559, 9.431, 14.567], [4.636, 5.323, 15.375], [2.701, 8.644, 13.951], [4.631, 0.229, 10.874], [0.368, 9.226, 19.756], [2.694, 9.305, 15.619], [8.473, 4.148, 18.719], [5.641, 2.066, 14.72], [8.048, 2.776, 14.246]]}, "structure_after_r2SCAN": {"cell_angstrom": [10.5, 10.5, 29.0], "elements": "O Si Si O O Si Si O O Si O O Si O O O O O Si O O O O O O O O O Si O O Si O O O Si Si O O O Si O O O Si O O Si O O Si Si Si O Si O O O O Si O O Si Si Si O Si Si O O O O O O Hf O Hf Hf O O O O Hf Hf O Hf O O O O O O Hf Hf O O Hf Hf O O Hf O O Hf Hf O O O O Hf Hf O O Hf O O Hf O O O O O Hf O O Hf O Hf O Hf O O O O Hf O O O Hf O O O O Hf Ti O O V O O O O O O O O Ti O O Ti O Ti O O Ti V Ti O O", "tags": "0111010000010110100011110101010100000000111101111010001110010101110110011122112221212211122212112211221222211112112111221212121112222212112211211111111111111111111111111", "positions_angstrom": [[0.079, 10.281, 7.556], [10.569, 1.313, 12.764], [7.076, 5.667, 10.626], [0.711, 3.471, 9.666], [1.404, 2.57, 7.352], [7.043, 3.298, 9.014], [5.028, 10.358, 6.92], [2.867, 2.865, 5.242], [10.083, 4.404, 7.575], [9.795, 4.608, 5.964], [2.537, 8.238, 8.324], [8.599, 3.098, 9.416], [1.362, 2.436, 5.73], [9.154, 8.817, 11.651], [7.046, 1.271, 12.275], [9.0, 10.304, 5.396], [8.03, 6.915, 10.175], [5.268, 10.115, 8.499], [1.043, 3.939, 8.152], [8.203, 4.44, 5.613], [8.89, 9.104, 9.069], [5.728, 6.291, 11.259], [3.568, 2.636, 14.631], [0.698, 10.548, 11.923], [4.459, 1.349, 6.616], [1.283, 2.096, 13.43], [0.972, 0.906, 5.34], [4.445, 8.265, 10.098], [0.024, 10.211, 5.918], [2.402, 6.385, 14.308], [4.045, 9.175, 6.387], [5.767, 1.66, 11.412], [6.815, 3.069, 7.396], [0.403, 8.743, 5.397], [2.076, 5.134, 7.757], [9.358, 0.05, 8.608], [3.682, 5.298, 7.979], [0.218, 3.483, 5.203], [10.279, 6.094, 5.514], [7.656, 1.917, 5.277], [4.29, 6.765, 10.721], [0.925, 7.924, 12.664], [7.854, 4.68, 11.596], [4.843, 2.646, 12.297], [0.621, 7.326, 6.137], [3.823, 5.68, 9.56], [4.906, 4.793, 13.773], [5.298, 9.629, 10.051], [6.796, 9.264, 10.522], [2.228, 7.192, 5.926], [0.249, 9.028, 11.747], [4.264, 2.882, 6.088], [7.805, 0.562, 6.142], [8.265, 0.832, 7.687], [9.914, 2.569, 10.151], [6.139, 2.33, 9.932], [6.68, 4.86, 9.26], [6.435, 10.212, 6.138], [4.238, 3.925, 7.345], [2.434, 7.54, 13.194], [4.31, 6.599, 7.225], [0.8, 8.665, 10.196], [3.308, 7.849, 6.935], [4.874, 3.187, 13.842], [1.017, 8.346, 8.715], [10.022, 1.005, 9.676], [7.058, 3.302, 5.825], [8.171, 8.485, 10.422], [3.209, 6.937, 11.89], [5.545, 3.432, 5.208], [0.199, 7.421, 7.722], [9.899, 2.461, 11.75], [9.952, 8.063, 20.283], [9.948, 0.975, 20.262], [4.535, 4.56, 22.373], [0.653, 4.562, 23.847], [6.046, 9.915, 19.707], [8.722, 8.106, 18.59], [5.95, 6.315, 21.89], [3.42, 6.31, 22.085], [3.094, 1.058, 23.896], [4.852, 4.552, 20.186], [7.198, 2.809, 23.473], [0.835, 6.514, 19.778], [8.672, 6.31, 22.085], [7.199, 9.808, 23.473], [7.673, 6.265, 18.479], [4.959, 1.126, 20.23], [4.516, 10.301, 15.702], [8.344, 8.058, 23.897], [5.904, 4.563, 23.845], [5.947, 2.812, 21.888], [3.856, 4.554, 18.322], [1.95, 9.807, 23.475], [6.573, 5.234, 15.921], [2.478, 3.331, 18.861], [1.949, 6.308, 23.476], [4.536, 8.06, 22.374], [7.254, 8.198, 19.982], [7.984, 1.508, 16.347], [1.949, 2.809, 23.473], [0.653, 1.062, 23.846], [10.176, 6.379, 15.597], [9.786, 4.56, 22.373], [9.785, 8.061, 22.373], [0.652, 8.064, 23.849], [0.698, 2.813, 21.89], [10.052, 6.437, 18.316], [7.369, 0.989, 19.658], [6.204, 6.346, 19.852], [3.576, 7.911, 18.564], [3.422, 9.809, 22.085], [1.901, 11.168, 19.606], [7.102, 3.332, 16.561], [8.344, 1.058, 23.896], [1.875, 8.369, 19.608], [7.656, 1.169, 14.246], [7.441, 4.602, 20.196], [3.094, 8.056, 23.898], [3.421, 2.811, 22.084], [4.975, 6.434, 18.259], [8.671, 9.81, 22.085], [6.206, 9.081, 16.29], [3.095, 4.559, 23.899], [1.163, 3.762, 15.709], [9.785, 1.06, 22.372], [7.506, 9.686, 17.867], [6.294, 2.767, 19.809], [10.44, 2.201, 18.005], [4.534, 1.06, 22.372], [5.902, 1.064, 23.846], [0.7, 6.314, 21.891], [8.671, 2.811, 22.083], [5.902, 8.063, 23.849], [8.861, 0.99, 18.225], [0.699, 9.813, 21.889], [7.952, 7.651, 16.37], [4.99, 9.336, 18.058], [7.2, 6.308, 23.475], [5.95, 9.813, 21.89], [4.696, 8.066, 20.279], [2.514, 6.078, 18.808], [8.345, 4.558, 23.898], [0.929, 2.471, 19.645], [8.85, 4.526, 13.175], [1.889, 0.459, 15.674], [10.268, 4.533, 20.07], [8.425, 6.126, 15.775], [2.711, 8.545, 16.725], [7.99, 3.03, 18.461], [8.743, 4.631, 16.788], [5.533, 3.257, 17.908], [10.63, 4.953, 13.307], [9.518, 0.682, 13.755], [10.06, 9.755, 18.324], [5.177, 7.592, 15.472], [0.962, 5.336, 14.854], [8.17, 6.017, 14.065], [3.732, 4.973, 16.353], [1.928, 2.234, 15.096], [6.984, 9.935, 14.74], [4.918, 5.805, 15.34], [2.999, 8.908, 13.838], [4.843, 0.356, 10.976], [0.72, 9.91, 19.868], [3.019, 9.649, 15.497], [8.78, 4.792, 18.836], [6.08, 2.565, 14.758], [8.487, 3.25, 14.269]]}, "run_times": ["melt and quench of 2 cells with the learned potential PET-MAD, 64 runs (169 atoms): 1,965 to 6,290 s each on 4 vCPUs (AMD EPYC, Intel Xeon).", "r²SCAN relaxation, 128 runs (169 atoms): 113 to 1,026 s each on 16 vCPUs (AMD EPYC, Intel Xeon).", "HSE06 single point, 4 runs (169 atoms): 698 to 1,092 s each on 16 vCPUs (AMD EPYC, Intel Xeon)."]}